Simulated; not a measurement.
{"material": "amorphous La₂Si₂O₇ on GaN", "family": "amorphous insulators on GaN and silicon carbide", "design": {"channel": "GaN", "host": "Si", "guest": "La", "share": 0.5, "nitrogen": 0}, "what": "one cell of amorphous La₂Si₂O₇", "formula": "La18O63Si18", "method": "Quenched from the melt with the learned potential PET-MAD, which also gave the vibrations, and relaxed with its cell in r²SCAN (our DFT code). The gap with vibrations is from one snapshot, so its difference from the gap at rest is noisy. A gap is at Γ. It passes over one filled level for every 20 anions, and up to as many empty ones that are spread over fewer than ten atoms. The optical permittivity is from r²SCAN in VASP.", "check_against_measurements": {"summary": "Barriers for holes were compared with 18 photoemission values from three groups, mostly of simple oxides on GaN. A change of insulator within one group's values was 0.63 eV off, against 1.03 eV for predicting no change, but among the metal oxides alone it was hardly better than predicting no change. Barriers for electrons failed the same check (1.6 eV off, no better than no change), and oxynitrides, the interface's own dipole and the other properties are unchecked.", "properties": {"barrier for holes": {"bar": "missed, with an error in a change of 0.63 eV, where 0.5 was allowed and predicting no change gives 1.03", "least_change_taken_as_resolved": "0.65 eV"}}, "failed": {"barrier for electrons": "an error in a change of 1.63 eV, against a bar of 0.50 and 1.60 for predicting no change"}}, "known_limit": "Against 12 measured cases on GaN and SiC, ten of this method's conduction edges were within about 0.8 eV, as often high as low. MgO's was about 3 eV too low, and that of an oxide of Al and Ti 1.5 eV too high. So a change in the barrier for electrons between insulators was no better than predicting none.", "caveats": ["By our own rule, a cell is partly crystallised if its cations' strongest Bragg peak is over half a perfect crystal's. Glassy ones have 0.15 to 0.4 of it, and some lie between.", "The hybrid's gaps of these glasses can miss those of real films by about 2 eV either way. Silica's is 9.9 eV against a measured 8.9 (Afanas'ev and Stesmans, 2000), and MgO's barriers on GaN are 2.3 eV for holes and 0.1 for electrons, against a measured 1.2 and 2.8 (Supardan and colleagues, 2019)."], "quench_ps": 13.8, "partly_crystallised": false, "density_g_cm3": 4.428, "optical_permittivity_zz": 3.145, "gap_ev": {"r2scan": 4.515, "hse06": 5.571, "dielectric_dependent_pbe0": 6.921, "dielectric_dependent_pbe0_with_vibrations": 7.013}, "cations": {"La": {"anions_around": 7.278, "median_bond_angstrom": 2.505}, "Si": {"anions_around": 4.0, "median_bond_angstrom": 1.633}}, "largest_force_left_ev_angstrom": 0.044, "structure_from_learned_potential": {"lattice_angstrom": [[11.44, 0.0, 0.0], [0.0, 11.44, 0.0], [0.0, 0.0, 11.44]], "sites_fractional": [["La", 0.6504, 0.834, 0.6223], ["O", 0.2633, 0.4297, 0.4471], ["O", 0.3821, 0.1787, 0.0919], ["Si", 0.2249, 0.1655, 0.6263], ["La", 0.2099, 0.8621, 0.5216], ["Si", 0.6498, 0.0507, 0.1634], ["Si", 0.3649, 0.3376, 0.492], ["La", 0.9158, 0.457, 0.8796], ["O", 0.9411, 0.8264, 0.1315], ["O", 0.3937, 0.8234, 0.3724], ["O", 0.2373, 0.9454, 0.1491], ["Si", 0.4875, 0.1764, 0.9986], ["O", 0.8704, 0.3754, 0.4352], ["O", 0.4314, 0.1156, 0.8831], ["O", 0.3107, 0.5408, 0.6932], ["Si", 0.7459, 0.132, 0.5336], ["Si", 0.5716, 0.4444, 0.6286], ["O", 0.8828, 0.948, 0.95], ["La", 0.2586, 0.5388, 0.9121], ["Si", 0.0845, 0.3161, 0.0827], ["O", 0.8905, 0.8769, 0.7334], ["O", 0.9647, 0.2318, 0.8203], ["O", 0.1387, 0.3799, 0.8085], ["O", 0.5263, 0.9574, 0.5344], ["Si", 0.8346, 0.3723, 0.5711], ["La", 0.0115, 0.1986, 0.3794], ["O", 0.5933, 0.7082, 0.4643], ["O", 0.054, 0.7455, 0.6448], ["Si", 0.9469, 0.8331, 0.6113], ["La", 0.1054, 0.5362, 0.6324], ["La", 0.3268, 0.3681, 0.1941], ["O", 0.9574, 0.3705, 0.0634], ["O", 0.1238, 0.2147, 0.9803], ["O", 0.3937, 0.5441, 0.0664], ["La", 0.0232, 0.6136, 0.1586], ["La", 0.6344, 0.3269, 0.342], ["O", 0.7864, 0.0082, 0.1537], ["La", 0.2638, 0.0316, 0.9702], ["O", 0.6167, 0.1855, 0.5095], ["O", 0.4855, 0.4107, 0.5212], ["La", 0.7741, 0.608, 0.3954], ["O", 0.5435, 0.5761, 0.6733], ["O", 0.2786, 0.894, 0.8065], ["O", 0.4041, 0.8588, 0.9873], ["O", 0.1716, 0.6954, 0.0279], ["Si", 0.1021, 0.2496, 0.8389], ["Si", 0.626, 0.3196, 0.8527], ["O", 0.7314, 0.7894, 0.2877], ["O", 0.0782, 0.5937, 0.8171], ["O", 0.0408, 0.0344, 0.2629], ["O", 0.7156, 0.4925, 0.2471], ["O", 0.6038, 0.1039, 0.0407], ["Si", 0.2644, 0.5663, 0.3926], ["O", 0.5721, 0.9331, 0.199], ["O", 0.7157, 0.8175, 0.0597], ["Si", 0.6406, 0.8043, 0.1825], ["La", 0.842, 0.0761, 0.8006], ["O", 0.4115, 0.6998, 0.8155], ["O", 0.1767, 0.4219, 0.0564], ["O", 0.8183, 0.2355, 0.6102], ["O", 0.6728, 0.1915, 0.8214], ["O", 0.399, 0.2556, 0.3841], ["O", 0.1845, 0.1556, 0.7669], ["O", 0.0106, 0.9325, 0.5304], ["O", 0.3025, 0.0514, 0.6001], ["O", 0.117, 0.2043, 0.5474], ["Si", 0.4055, 0.8435, 0.8467], ["O", 0.4043, 0.5988, 0.387], ["La", 0.0203, 0.7689, 0.8889], ["La", 0.9154, 0.8783, 0.3387], ["O", 0.5455, 0.7035, 0.1703], ["La", 0.5984, 0.5176, 0.083], ["O", 0.5511, 0.3534, 0.7332], ["La", 0.4516, 0.038, 0.3718], ["O", 0.1963, 0.6471, 0.4819], ["O", 0.1338, 0.8354, 0.3229], ["O", 0.7278, 0.0303, 0.6327], ["Si", 0.4124, 0.6347, 0.6885], ["O", 0.2189, 0.5616, 0.261], ["O", 0.1168, 0.2723, 0.2129], ["Si", 0.165, 0.9642, 0.2694], ["O", 0.3266, 0.2715, 0.6123], ["O", 0.9442, 0.664, 0.3282], ["O", 0.2444, 0.0279, 0.3687], ["O", 0.621, 0.1388, 0.2666], ["O", 0.8395, 0.7779, 0.5335], ["O", 0.7081, 0.4256, 0.8914], ["O", 0.9125, 0.4486, 0.6581], ["La", 0.503, 0.0956, 0.6869], ["O", 0.8273, 0.0983, 0.4244], ["O", 0.7013, 0.4396, 0.5701], ["La", 0.3364, 0.7406, 0.1514], ["O", 0.5289, 0.3092, 0.9591], ["O", 0.4038, 0.7315, 0.5832], ["Si", 0.8361, 0.8968, 0.0708], ["O", 0.5202, 0.377, 0.1969], ["O", 0.5176, 0.8988, 0.7766], ["Si", 0.4561, 0.72, 0.444], ["O", 0.9137, 0.6276, 0.9811]]}, "structure_after_r2scan": {"lattice_angstrom": [[11.297, 0.241, 0.212], [0.241, 11.422, 0.022], [0.212, 0.022, 11.674]], "sites_fractional": [["La", 0.6474, 0.8314, 0.621], ["O", 0.2654, 0.4344, 0.4499], ["O", 0.3769, 0.1826, 0.093], ["Si", 0.2238, 0.1676, 0.627], ["La", 0.2038, 0.8643, 0.5185], ["Si", 0.6469, 0.0501, 0.1633], ["Si", 0.3678, 0.3401, 0.4965], ["La", 0.9165, 0.4653, 0.877], ["O", 0.9501, 0.8282, 0.1311], ["O", 0.3944, 0.8279, 0.3787], ["O", 0.2461, 0.9444, 0.1567], ["Si", 0.4851, 0.1783, 0.9987], ["O", 0.8829, 0.3742, 0.4404], ["O", 0.4322, 0.1142, 0.8889], ["O", 0.3142, 0.5345, 0.6901], ["Si", 0.7469, 0.1357, 0.5397], ["Si", 0.5718, 0.4444, 0.6286], ["O", 0.8978, 0.9507, 0.9492], ["La", 0.265, 0.5277, 0.91], ["Si", 0.0838, 0.3189, 0.083], ["O", 0.8794, 0.8712, 0.7327], ["O", 0.9605, 0.2318, 0.827], ["O", 0.1332, 0.379, 0.8159], ["O", 0.534, 0.9619, 0.5323], ["Si", 0.8411, 0.3713, 0.5736], ["La", 0.0174, 0.1923, 0.3843], ["O", 0.5948, 0.7067, 0.4657], ["O", 0.0564, 0.7488, 0.6454], ["Si", 0.9415, 0.8314, 0.6109], ["La", 0.1104, 0.5345, 0.6311], ["La", 0.3257, 0.3657, 0.199], ["O", 0.9587, 0.3845, 0.0608], ["O", 0.121, 0.2153, 0.9812], ["O", 0.3995, 0.5418, 0.0631], ["La", 0.0239, 0.6122, 0.1456], ["La", 0.637, 0.318, 0.3446], ["O", 0.788, 0.0098, 0.1514], ["La", 0.2615, 0.0351, 0.9826], ["O", 0.6162, 0.1954, 0.5218], ["O", 0.4861, 0.4123, 0.5255], ["La", 0.7782, 0.6018, 0.391], ["O", 0.5442, 0.5789, 0.6717], ["O", 0.2539, 0.894, 0.8226], ["O", 0.4, 0.8542, 0.9808], ["O", 0.1789, 0.6887, 0.0203], ["Si", 0.0987, 0.2479, 0.8421], ["Si", 0.6227, 0.3207, 0.8523], ["O", 0.731, 0.7843, 0.2805], ["O", 0.0885, 0.5946, 0.8117], ["O", 0.035, 0.0318, 0.2599], ["O", 0.7148, 0.4847, 0.254], ["O", 0.6046, 0.1097, 0.0446], ["Si", 0.2669, 0.57, 0.3913], ["O", 0.5706, 0.9321, 0.1929], ["O", 0.7273, 0.8221, 0.056], ["Si", 0.6458, 0.8031, 0.1746], ["La", 0.8434, 0.0758, 0.798], ["O", 0.3949, 0.6989, 0.8093], ["O", 0.1818, 0.4188, 0.0599], ["O", 0.8231, 0.2345, 0.613], ["O", 0.6695, 0.1899, 0.822], ["O", 0.4034, 0.2563, 0.3904], ["O", 0.1858, 0.1556, 0.7668], ["O", 0.9999, 0.9332, 0.5302], ["O", 0.3036, 0.0513, 0.5953], ["O", 0.114, 0.21, 0.5543], ["Si", 0.3885, 0.8415, 0.844], ["O", 0.408, 0.6016, 0.3859], ["La", 0.0367, 0.7742, 0.8768], ["La", 0.9137, 0.8738, 0.3355], ["O", 0.5535, 0.7028, 0.158], ["La", 0.6023, 0.5068, 0.0879], ["O", 0.5496, 0.3587, 0.7361], ["La", 0.4469, 0.036, 0.3773], ["O", 0.1931, 0.6508, 0.4802], ["O", 0.1361, 0.8368, 0.3266], ["O", 0.7278, 0.0316, 0.6343], ["Si", 0.4074, 0.6343, 0.6852], ["O", 0.226, 0.5629, 0.262], ["O", 0.1098, 0.272, 0.2105], ["Si", 0.1639, 0.9646, 0.2719], ["O", 0.3253, 0.2727, 0.6139], ["O", 0.9466, 0.6615, 0.3188], ["O", 0.2311, 0.0359, 0.3696], ["O", 0.6142, 0.1318, 0.2707], ["O", 0.8413, 0.7714, 0.5336], ["O", 0.7066, 0.4215, 0.8919], ["O", 0.9152, 0.4479, 0.6581], ["La", 0.5001, 0.0983, 0.6888], ["O", 0.8248, 0.1066, 0.4247], ["O", 0.7045, 0.4389, 0.5705], ["La", 0.3392, 0.7344, 0.1424], ["O", 0.5211, 0.3116, 0.9575], ["O", 0.3962, 0.7304, 0.5812], ["Si", 0.8459, 0.9002, 0.0683], ["O", 0.522, 0.3695, 0.2004], ["O", 0.496, 0.8969, 0.7664], ["Si", 0.4565, 0.7199, 0.4452], ["O", 0.9202, 0.6346, 0.9746]]}, "run_times": ["r²SCAN and HSE06 on the channel's crystal in our DFT code (4 atoms): 11 s on 16 vCPUs (Intel Xeon).", "melt, quench and vibrations of the glass with PET-MAD, 6 runs (99 atoms): 2,179 to 2,580 s each on 4 vCPUs (AMD EPYC).", "r²SCAN relaxation of the glass in our DFT code, 6 runs (99 atoms): 121 to 336 s each on 16 vCPUs (AMD EPYC, Intel Xeon).", "levels of the glass in our DFT code, once with HSE06 and twice with dielectric-dependent PBE0, 6 runs (99 atoms): 197 to 767 s each on 16 vCPUs (AMD EPYC, Intel Xeon).", "melt and quench of the insulator on the channel with PET-MAD, 10 runs (287 atoms): 859 to 2,000 s each on 16 vCPUs (AMD EPYC, Intel Xeon).", "r²SCAN relaxation of the stack in our DFT code, 10 runs (377 atoms): 502 to 1,003 s each on 16 vCPUs (AMD EPYC, Intel Xeon)."]}